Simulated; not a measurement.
{"formula": "SnTeS4", "space_group": "P2/m", "property": "Mössbauer parameters", "of": {"nucleus": "119Sn"}, "method": {"name": "r²SCAN+rVV10", "program": "dft", "known_error": "In our tests its isomer shifts missed 27 measured ones by 0.12 mm/s on average, and its splittings were typically a quarter off, and too large for tin(II)."}, "notes": ["The parameters are for atoms at rest. Velocities are for the γ ray of 23.87 keV. The splitting has the sign of eQVzz, for the excited level's tabulated quadrupole moment Q of −132 mb (Stone, IAEA, INDC(NDS)-0833, 2021).", "The isomer shift is against CaSnO₃ or SnO₂, from the density at the nucleus by a straight line that is fitted to the measured shifts of 27 sites. How well it ranks similar crystals hasn't been tested.", "Spin–orbit coupling is left out, which can move the gradients at and beside Sn and Te. In our tests it moved some heavy elements' by next to nothing, and Bi's in Bi₂Se₃ by over half.", "The remaining notes are on the crystal's structure and ground state.", "Without spin–orbit coupling, a narrow gap in r²SCAN+rVV10 of a compound of Sb, Te, Hg or Tl can be too wide as well as too narrow."], "caution": "The crystal's structure or ground state is in some doubt; see the notes after the results.", "structure": {"cell": {"a": 6.479, "b": 3.724, "c": 5.955, "beta": 89.96}, "sites": [["Sn", "1a", 0, 0, 0], ["Te", "1e", 0.5, 0.5, 0], ["S", "2m", 0.3214, 0, 0.2562], ["S", "2n", 0.1561, 0.5, 0.7513]], "relaxed_in": "r²SCAN+rVV10", "starting_structure": "a calculated one from the Open Quantum Materials Database"}, "values": {"sites": {"Sn": {"isomer_shift_mm_per_s": 1.11, "quadrupole_splitting_mm_per_s": -0.1, "Vzz_1e21_V_per_m2": 1.22, "asymmetry": 0.39, "Vzz_axis": "at 50° to its shortest bond (to S)"}}}, "ground_state": {"method": "r²SCAN+rVV10", "program": "dft", "energy_above_hull_meV_per_atom": 57, "magnetic_order": "none"}, "notes_on_the_results": {"notes": ["By Löwdin's projections, Sn's valence shell holds 1.18 s and 2.00 p electrons, of which the p orbital along the axis of Vzz holds 0.65 electrons, and the two across it 0.67 each on average. These counts move charge from anions to cations, so they compare only between sites with like neighbours, and to about 0.03 electron. In our tests an imbalance of under 0.2 electron followed the gradient poorly. In a few test crystals an s electron was worth about +3.6 mm/s of shift, and a p electron −0.4.", "The remaining notes are on the crystal's structure and ground state.", "The crystal's relaxation moved far from the starting structure."]}, "run_times": {"this_property": ["r²SCAN+rVV10 single point with electric field gradients (6 atoms, 280 k-points): 12 s on 4 vCPUs (AMD EPYC).", "r²SCAN+rVV10 single point (6 atoms, 280 k-points): 14 s on 4 vCPUs (AMD EPYC).", "Together these used 1.7 vCPU-minutes."]}}